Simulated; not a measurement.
{"formula": "Li2TlPdBr6", "space_group": "P-1", "property": "electronic permittivity and Born charges", "method": {"name": "HSE06 perturbation theory, with the ions held, on the structure from r²SCAN+rVV10, in its magnetic order", "program": "dft", "known_error": "In our tests of HSE06 on 15 magnetic insulators, beside four in which it gave no value or didn't finish, the electronic permittivity was typically 6% from the measured one, and no crystal's mean error was much over 10%, except in two compounds of Eu, whose values were 20 and 51% too high, but no tested crystal had a moment on a 4d or 5d metal."}, "notes": ["The structure's stability wasn't tested in HSE06.", "The remaining notes are on the crystal's structure and ground state.", "The ground state's two gaps alone don't show whether spin–orbit coupling has inverted the bands.", "Without a U, the gap in r²SCAN+rVV10 of a compound with moments on an open d shell can be several times too narrow.", "r²SCAN+rVV10 can choose the wrong magnetic order, or give one to a crystal that really has none."], "caution": "Some of these results are doubtful; see the notes after them.", "values": {"electronic_permittivity": null, "refractive_index": null, "principal_refractive_indices": null, "birefringence": null, "reflectance_below_the_gap": null, "electronic_polarisability_Å3_per_formula_unit": null, "electronic_permittivity_tensor": null, "born_charges_e": null}, "structure": {"cell": {"a": 6.516, "b": 6.577, "c": 8.234, "alpha": 90.23, "beta": 68.28, "gamma": 62.37}, "sites": [["Li", "2i", 0.3507, 0.8353, 0.4942], ["Tl", "1a", 0, 0, 0], ["Pd", "1g", 0, 0.5, 0.5], ["Br", "2i", 0.1351, 0.7461, 0.3081], ["Br", "2i", 0.194, 0.553, 0.6953], ["Br", "2i", 0.4517, 0.1095, 0.2901]], "relaxed_in": "r²SCAN+rVV10", "starting_structure": "a calculated one from the Alexandria database"}, "ground_state": {"method": "r²SCAN+rVV10", "program": "dft", "energy_above_hull_meV_per_atom": 61, "magnetic_order": "antiferromagnetic"}, "notes_on_the_results": {"notes": ["The numbers that follow are only as calculated, and are too unsure to count as results. The response to a field didn't converge with the k-points of our usual mesh, and a run on a finer one gave no result.", "Electronic permittivity ε∞, with the ions held: principal values of 4.54, 4.92 and 5.29, with a mean of 4.92. Well below the gap and above the vibrations, the mean gives a refractive index of 2.218, and the birefringence is 0.170.", "Born charges in e, as means over directions: Li +1.11 (principal values +0.59, +1.37 and +1.38), Tl +2.15 (principal values +1.49, +1.60 and +3.37), Pd +1.90 (principal values +1.30, +2.10 and +2.31), Br1 −0.94 (principal values −2.07, −0.50 and −0.26), Br2 −0.87 (principal values −1.87, −0.52 and −0.21), Br3 −1.33 (principal values −2.43, −0.92 and −0.64).", "Where the gap without exact exchange is narrow or closed, as it is here, HSE06's electronic permittivity can be far off.", "Spin–orbit coupling may invert the bands, and these values, which leave it out, could then be far off."]}, "run_times": {"this_property": ["HSE06 single point (20 atoms, 18 k-points, spin-polarised): 12 min on 16 vCPUs (Intel Xeon).", "HSE06 DFPT permittivity and Born charges with their ground state (20 atoms, 18 k-points, spin-polarised): 43 min on 32 vCPUs (AMD EPYC).", "PBEsol+U single point, 8 runs (20 atoms, spin-polarised): from 17 s (12 k-points, light settings) to 45 s (18 k-points) on 4 vCPUs, summing to 3.3 min.", "PBEsol+U single point (20 atoms, 84 k-points, spin-polarised): 37 s on 16 vCPUs (AMD EPYC).", "PBEsol+U search for the lowest filling of the orbitals, 2 runs (20 atoms, 6 k-points, spin-polarised, light settings): 11 to 27 s each on 4 vCPUs.", "PBEsol+U single point with band energies, 3 runs (20 atoms, 84 k-points, spin-polarised): from 32 s (bands at 89 k-points) to 51 s (bands at 140 k-points) on 16 vCPUs (AMD EPYC), summing to 2.1 min.", "HSE06 DFPT permittivity and Born charges with their ground state, unfinished (20 atoms, 60 k-points, spin-polarised): 20 h on 32 vCPUs (AMD EPYC).", "Together these used 667 vCPU-hours."]}}